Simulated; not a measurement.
{"formula": "WB2", "space_group": "P6_3/mmc", "property": "electric field gradients and quadrupole couplings", "method": {"name": "r²SCAN", "program": "dft", "known_error": "In our tests on 74 crystals, 83 quadrupole couplings of various elements lay typically 10% from the measured ones, and within 25% four times in five, though small ones can be far off."}, "notes": ["The gradients are for atoms at rest. Vzz is the tensor's principal value of largest size. A coupling is the size of eQVzz/h, for the isotope's tabulated quadrupole moment Q (Stone, IAEA, INDC(NDS)-0833, 2021). A site's number counts its element's sites in the structure's order.", "Spin–orbit coupling is left out, which can move the gradients at and beside W. In our tests it moved some heavy elements' by next to nothing, and Bi's in Bi₂Se₃ by over half.", "We haven't compared a gradient at W with measurement, so the known error doesn't cover it.", "The remaining notes are on the crystal's structure and ground state.", "A real form can lie above another if it is made at high pressure or temperature. DFT can also misrank two forms, as r²SCAN puts rutile above anatase, and hcp Co above bcc."], "caution": "Some of these results are doubtful; see the notes after them.", "structure": {"cell": {"a": 3.012, "c": 13.95}, "sites": [["W", "4f", "1/3", "2/3", 0.6355], ["B", "2b", 0, 0, 0.25], ["B", "2c", "1/3", "2/3", 0.25], ["B", "4f", "1/3", "2/3", 0.0233]], "relaxed_in": "r²SCAN", "starting_structure": "a measured one from the Crystallography Open Database"}, "values": {"sites": {"W": {"Vzz_1e21_V_per_m2": -10.8, "asymmetry": 0.0}, "B1": {"Vzz_1e21_V_per_m2": 0.03}, "B2": {"Vzz_1e21_V_per_m2": 0.17, "asymmetry": 0.0, "Vzz_axis": "along c", "isotope": "11B", "quadrupole_coupling_size_MHz": 0.171, "highest_NQR_line_MHz": 0.085}, "B3": {"Vzz_1e21_V_per_m2": -0.72, "asymmetry": 0.0, "Vzz_axis": "along c", "isotope": "11B", "quadrupole_coupling_size_MHz": 0.705, "highest_NQR_line_MHz": 0.352}}}, "ground_state": {"method": "r²SCAN", "program": "dft", "energy_above_hull_meV_per_atom": 34, "magnetic_order": "none"}, "notes_on_the_results": {"notes": ["At B1, a coarser mesh of k-points changes the gradient by 28%.", "By Löwdin's projections, B1's p orbital along the axis of Vzz holds 0.94 electrons, and the two across it 0.85 each on average; B2's p orbital along the axis of Vzz holds 0.91 electrons, and the two across it 0.87 each on average; B3's p orbital along the axis of Vzz holds 0.96 electrons, and the two across it 0.78 each on average. These counts move charge from anions to cations, so they compare only between sites with like neighbours, and to about 0.03 electron. So small an imbalance says little about the gradient.", "At W, a coarser mesh of k-points may change the gradient by up to a quarter, or by 0.04 × 10²¹ V/m² where it is small.", "At B1 the asymmetry comes out as 0.00, with Vzz along c, and 11B's coupling and highest NQR line as 0.029 and 0.015 MHz. Only Vzz is given as a value, and it shows only that the gradient is near zero, since in a metal so small a one may be mostly the k-mesh's noise.", "The remaining notes are on the crystal's structure and ground state.", "The crystal lies 34 meV per atom above another structure of this formula, one from our own calculations in space group P6_3/mmc too but with its atoms arranged differently."]}, "run_times": {"this_property": ["r²SCAN single point with electric field gradients (12 atoms, 2,205 k-points): 3 s on 16 vCPUs (AMD EPYC).", "r²SCAN single point with electric field gradients (12 atoms, 1,024 k-points): 6 s on 4 vCPUs (AMD EPYC).", "r²SCAN single point (12 atoms, 1,024 k-points): 7 s on 4 vCPUs (AMD EPYC).", "Together these used 1.7 vCPU-minutes."]}}